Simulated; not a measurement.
{"formula": "Ru4Al3P", "space_group": "Pmmm", "property": "Mössbauer parameters", "of": {"nucleus": "99Ru"}, "method": {"name": "r²SCAN", "program": "dft", "known_error": "In our tests its isomer shifts missed 11 measured ones by 0.06 mm/s on average, of a range of 1.9."}, "notes": ["The parameters are for atoms at rest. Velocities are for the γ ray of 89.4 keV. The coupling is eQVzz, for the excited level's tabulated quadrupole moment Q of +231 mb (Stone, IAEA, INDC(NDS)-0833, 2021). A site's number counts its element's sites in the structure's order.", "The isomer shift is against Ru metal, from the density at the nucleus by a straight line that is fitted to the measured shifts of 11 sites. Four of those are complex ions, which we calculated in salts of our own choice. We haven't compared this nucleus's calculated couplings with measured ones."], "structure": {"cell": {"a": 2.952, "b": 4.203, "c": 8.33}, "sites": [["Ru", "1a", 0, 0, 0], ["Ru", "1c", 0, 0, 0.5], ["Ru", "2r", 0, 0.5, 0.2714], ["Al", "1f", 0.5, 0.5, 0], ["Al", "2s", 0.5, 0, 0.2433], ["P", "1h", 0.5, 0.5, 0.5]], "relaxed_in": "r²SCAN", "starting_structure": "a guess, made by putting other elements into another crystal's structure, and relaxing or resizing it with learned potentials"}, "values": {"sites": {"Ru1": {"isomer_shift_mm_per_s": -0.41, "quadrupole_coupling_mm_per_s": -0.5, "Vzz_1e21_V_per_m2": -6.4, "asymmetry": 0.12, "Vzz_axis": "along a"}, "Ru2": {"isomer_shift_mm_per_s": -0.5, "quadrupole_coupling_mm_per_s": -0.44, "Vzz_1e21_V_per_m2": -5.64, "asymmetry": 0.61, "Vzz_axis": "along c"}, "Ru3": {"isomer_shift_mm_per_s": -0.43, "quadrupole_coupling_mm_per_s": -0.35, "Vzz_1e21_V_per_m2": -4.51, "asymmetry": 0.04, "Vzz_axis": "along b"}}, "mean_isomer_shift_mm_per_s": -0.44}, "ground_state": {"method": "r²SCAN", "program": "dft", "energy_above_hull_meV_per_atom": 10, "magnetic_order": "none"}, "notes_on_the_results": {"notes": ["By Löwdin's projections, Ru1's d orbitals hold 7.71 electrons, and dxy + dx²−y² − (dxz + dyz)/2 − dz² is −0.03, with z along the axis of Vzz; Ru2's d orbitals hold 7.57 electrons, and dxy + dx²−y² − (dxz + dyz)/2 − dz² is −0.14, with z along the axis of Vzz; Ru3's d orbitals hold 7.59 electrons, and dxy + dx²−y² − (dxz + dyz)/2 − dz² is −0.16, with z along the axis of Vzz. These counts move charge from anions to cations, so they compare only between sites with like neighbours, and to about 0.03 electron. A positive imbalance makes Vzz more positive, but uneven p orbitals, which aren't counted, often outweigh it."]}, "run_times": {"this_property": ["r²SCAN single point with electric field gradients, 2 runs (8 atoms): 9 s (1,760 k-points) and 15 s (3,724 k-points) on 16 vCPUs (AMD EPYC).", "r²SCAN single point (8 atoms, 840 k-points): 25 s on 4 vCPUs (AMD EPYC).", "Together these used 8.1 vCPU-minutes."]}}